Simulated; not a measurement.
{"series": "Core levels after a step on α-cristobalite SiO₂(101) with 4.9 single silanols per nm²: first a precursor of Si binds at O–H and loses NMe₂ as HNMe₂; and in this step the grafted group's NMe₂ gives a hydrogen to the central atom and leaves", "what_changes": "the rest of the precursor", "about": "These values are gathered from the members' own records, and the series may have further members that aren't given here. A pair of members is compared in the methods that have both. The methods disagree on it if two put it in opposite orders, each by more than any stated margin, and it's otherwise too close to tell if one is within that margin. Signs are counted likewise. A percentage is null where the mean size is within the margin. Agreement between methods doesn't show that they're right.", "quantities": [{"quantity": "Si 2p3/2 binding energy from the clean face's vacuum level, in eV", "methods_and_checks": ["Plane-wave PAW DFT in VASP 6.6.1, as the difference of total energies with and without a core hole, corrected on a surface for the hole's periodic images. Each functional takes the same structure, which r²SCAN+rVV10 in our DFT code relaxed, mostly from a learned potential's proposal. Each element's binding energies are tied to one measured line, so the functionals' agreement on their size shows little, and it's their changes between members that test them. The runs have a frozen core, and on our test molecules r²SCAN's 2p shifts of Al, Si, P and S were on average 6 to 7% larger than all-electron PySCF's, by up to 0.6 eV, and some metals' were off by as large a share or more. A small shift whose initial- and final-state parts nearly cancel can be off by a larger one. A member with unlike atoms of an element gives the sort that its note names. Unless the quantity names an element, that atom can be of another element from one member to the next, as the one that binds comes first. Outside metals each face has its own zero, its vacuum level, so a change of binding energy between faces includes that of their potentials, and spectra wouldn't show it as it stands. Members can differ in their site and coverage, and their own records have the known errors."], "members": [{"member": "SiH(NMe₂)₃", "note": "2p3/2 of Si in C2H8NSi, bonded to 2 H and N, and to O of the surface; its sort is unchecked against measurements", "r²SCAN": 107.55, "HSE06": 107.59, "PBEsol": 107.44}, {"member": "SiMe₂(NMe₂)₂", "note": "2p3/2 of Si in C2H7Si, bonded to H and 2 C, and to O of the surface; its sort is unchecked against measurements", "r²SCAN": 106.79, "HSE06": 106.82, "PBEsol": 106.73}], "agreement": {"margin": 0.1, "all methods": {"on_each_member's_sign": {"agree": 2, "disagree": 0}, "on_each_pair's_order": {"agree": 1, "disagree": 0}}, "HSE06 against r²SCAN": {"on_each_member's_sign": {"agree": 2, "disagree": 0}, "on_each_pair's_order": {"agree": 1, "disagree": 0}, "mean_difference": 0.035, "mean_absolute_difference_as_percent_of_the_mean_size": 0.0, "mean_absolute_difference_in_changes_between_members_as_percent_of_their_mean_size": 1.3}, "PBEsol against r²SCAN": {"on_each_member's_sign": {"agree": 2, "disagree": 0}, "on_each_pair's_order": {"agree": 1, "disagree": 0}, "mean_difference": -0.085, "mean_absolute_difference_as_percent_of_the_mean_size": 0.1, "mean_absolute_difference_in_changes_between_members_as_percent_of_their_mean_size": 6.6}}}, {"quantity": "C 1s binding energy from the clean face's vacuum level, in eV", "methods_and_checks": ["Plane-wave PAW DFT in VASP 6.6.1, as the difference of total energies with and without a core hole, corrected on a surface for the hole's periodic images. Each functional takes the same structure, which r²SCAN+rVV10 in our DFT code relaxed, mostly from a learned potential's proposal. Each element's binding energies are tied to one measured line, so the functionals' agreement on their size shows little, and it's their changes between members that test them. The runs have a frozen core, and on our test molecules r²SCAN's 2p shifts of Al, Si, P and S were on average 6 to 7% larger than all-electron PySCF's, by up to 0.6 eV, and some metals' were off by as large a share or more. A small shift whose initial- and final-state parts nearly cancel can be off by a larger one. A member with unlike atoms of an element gives the sort that its note names. Unless the quantity names an element, that atom can be of another element from one member to the next, as the one that binds comes first. Outside metals each face has its own zero, its vacuum level, so a change of binding energy between faces includes that of their potentials, and spectra wouldn't show it as it stands. Members can differ in their site and coverage, and their own records have the known errors."], "members": [{"member": "SiH(NMe₂)₃", "note": "1s of C in C2H8NSi, bonded to 3 H and N; its sort is unchecked against measurements", "r²SCAN": 291.39, "HSE06": 291.41, "PBEsol": 291.34}, {"member": "SiMe₂(NMe₂)₂", "note": "1s of C in C2H7Si, bonded to 3 H and Si; its sort is unchecked against measurements", "r²SCAN": 289.88, "HSE06": 289.91, "PBEsol": 289.92}], "agreement": {"margin": 0.1, "all methods": {"on_each_member's_sign": {"agree": 2, "disagree": 0}, "on_each_pair's_order": {"agree": 1, "disagree": 0}}, "HSE06 against r²SCAN": {"on_each_member's_sign": {"agree": 2, "disagree": 0}, "on_each_pair's_order": {"agree": 1, "disagree": 0}, "mean_difference": 0.025, "mean_absolute_difference_as_percent_of_the_mean_size": 0.0, "mean_absolute_difference_in_changes_between_members_as_percent_of_their_mean_size": 0.7}, "PBEsol against r²SCAN": {"on_each_member's_sign": {"agree": 2, "disagree": 0}, "on_each_pair's_order": {"agree": 1, "disagree": 0}, "mean_difference": -0.005, "mean_absolute_difference_as_percent_of_the_mean_size": 0.0, "mean_absolute_difference_in_changes_between_members_as_percent_of_their_mean_size": 6.0}}}, {"quantity": "shift from the substrate's own line, of a surface atom that the species has changed, in eV", "methods_and_checks": ["Plane-wave PAW DFT in VASP 6.6.1, as the difference of total energies with and without a core hole, corrected on a surface for the hole's periodic images. Each functional takes the same structure, which r²SCAN+rVV10 in our DFT code relaxed, mostly from a learned potential's proposal. Each element's binding energies are tied to one measured line, so the functionals' agreement on their size shows little, and it's their changes between members that test them. The runs have a frozen core, and on our test molecules r²SCAN's 2p shifts of Al, Si, P and S were on average 6 to 7% larger than all-electron PySCF's, by up to 0.6 eV, and some metals' were off by as large a share or more. A small shift whose initial- and final-state parts nearly cancel can be off by a larger one. A member with unlike atoms of an element gives the sort that its note names. Unless the quantity names an element, that atom can be of another element from one member to the next, as the one that binds comes first. Outside metals each face has its own zero, its vacuum level, so a change of binding energy between faces includes that of their potentials, and spectra wouldn't show it as it stands. Members can differ in their site and coverage, and their own records have the known errors."], "members": [{"member": "SiH(NMe₂)₃", "note": "1s of surface O bonded to Si, and to Si of the species; its sort is unchecked against measurements", "r²SCAN": 0.07, "HSE06": 0.04, "PBEsol": 0.1}, {"member": "SiMe₂(NMe₂)₂", "note": "1s of surface O bonded to Si, and to Si of the species; its sort is unchecked against measurements", "r²SCAN": -0.39, "HSE06": -0.41, "PBEsol": -0.34}], "agreement": {"margin": 0.1, "all methods": {"on_each_member's_sign": {"agree": 1, "disagree": 0, "too_close_to_tell": 1}, "on_each_pair's_order": {"agree": 1, "disagree": 0}}, "HSE06 against r²SCAN": {"on_each_member's_sign": {"agree": 1, "disagree": 0, "too_close_to_tell": 1}, "on_each_pair's_order": {"agree": 1, "disagree": 0}, "mean_difference": -0.025, "mean_absolute_difference_as_percent_of_the_mean_size": 10.9, "mean_absolute_difference_in_changes_between_members_as_percent_of_their_mean_size": 2.2}, "PBEsol against r²SCAN": {"on_each_member's_sign": {"agree": 1, "disagree": 0, "too_close_to_tell": 1}, "on_each_pair's_order": {"agree": 1, "disagree": 0}, "mean_difference": 0.04, "mean_absolute_difference_as_percent_of_the_mean_size": 17.4, "mean_absolute_difference_in_changes_between_members_as_percent_of_their_mean_size": 4.3}}}]}